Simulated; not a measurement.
{"formula": "Ba2AuO3", "space_group": "Cmcm", "property": "Mössbauer parameters", "of": {"nucleus": "197Au"}, "method": {"name": "r²SCAN", "program": "dft", "known_error": "Those of linear gold(I) were 11 to 38% too small, and those of square-planar gold(III) up to 1.9 mm/s off, most of all where the measured one is near zero."}, "notes": ["Spin–orbit coupling is left out, which can move the gradients at and beside Au. In our tests it moved some heavy elements' by next to nothing, and Bi's in Bi₂Se₃ by over half.", "The line was fitted to shifts from −1.47 to +2.45 mm/s, so one outside that range may be further off.", "The remaining notes are on the crystal's structure and ground state.", "In our tests on compounds of Rh, Ir, Pd, Pt or Au with oxygen or a halogen, the gap in r²SCAN was typically 30 to 50% narrower than HSE06's, which may itself be too wide."], "values": {"sites": {"Au1": {"isomer_shift_mm_per_s": null, "quadrupole_splitting_mm_per_s": 2.71, "Vzz_1e21_V_per_m2": 24.4, "asymmetry": 0.56, "Vzz_axis": "at 89° to its shortest bond (to O)"}, "Au2": {"isomer_shift_mm_per_s": null, "quadrupole_splitting_mm_per_s": -4.42, "Vzz_1e21_V_per_m2": -41.4, "asymmetry": 0.18, "Vzz_axis": "along a (towards a neighbouring O)"}}}, "structure": {"cell": {"a": 13.078, "b": 5.909, "c": 11.496}, "sites": [["Ba", "8e", 0.3554, 0, 0], ["Ba", "8g", 0.1449, 0.0725, 0.25], ["Au", "4a", 0, 0, 0], ["Au", "4c", 0, 0.6187, 0.25], ["O", "8e", 0.1559, 0, 0], ["O", "8f", 0, 0.2635, 0.109], ["O", "8g", 0.1566, 0.6043, 0.25]], "relaxed_in": "r²SCAN", "starting_structure": "a guess, made by putting other elements into another crystal's structure, and relaxing or resizing it with learned potentials"}, "ground_state": {"method": "r²SCAN", "program": "dft", "energy_above_hull_meV_per_atom": 0, "magnetic_order": "none"}, "notes_on_the_results": {"notes": ["The parameters are for atoms at rest. Velocities are for the γ ray of 77.3 keV. The splitting has the sign of eQVzz, for the ground level's tabulated quadrupole moment Q of +547 mb (Stone, IAEA, INDC(NDS)-0833, 2021). A site's number counts its element's sites in the structure's order.", "At Au1 the isomer shift comes out as +2.09 mm/s.", "At Au2 the isomer shift comes out as +3.09 mm/s.", "By Löwdin's projections in the DFT code, Au1's d orbitals hold 9.04 electrons, and dxy + dx²−y² − (dxz + dyz)/2 − dz² is −0.58, with z along the axis of Vzz; Au2's d orbitals hold 9.44 electrons, and dxy + dx²−y² − (dxz + dyz)/2 − dz² is +0.36, with z along the axis of Vzz. These counts move charge from anions to cations, so they compare only between sites with like neighbours, and to about 0.03 electron. A positive imbalance makes Vzz more positive, but uneven p orbitals, which aren't counted, often outweigh it.", "The isomer shift is against a source in Pt, from the density at the nucleus by a straight line that is fitted to the measured shifts of 12 sites. It misses those by nearly a fifth of their range, so the shift isn't given as a value."]}, "run_times": {"this_property": ["r²SCAN single point with electric field gradients (24 atoms, 120 k-points): 37 s on 4 vCPUs (Intel Xeon).", "r²SCAN single point (24 atoms, 120 k-points): 19 s on 16 vCPUs (AMD EPYC).", "Together these used 7.5 vCPU-minutes."]}}